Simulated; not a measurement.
{"formula": "LiBaSbSe3", "space_group": "Pbam", "property": "relaxed structure and formation energy", "method": {"name": "r²SCAN+rVV10", "program": "dft"}, "notes": ["A learned potential took the relaxation's first steps, and DFT finished it. No distortion of lower symmetry was looked for, except any that an order of spins or orbitals brings, so the crystal may be unstable against one.", "The values with spin–orbit coupling rest on a further run, with no atom moved. All the others leave it out.", "The hull is built from a list of measured and predicted phases of these elements, in the same method. Most of those were relaxed by a learned potential and then loosely by DFT, which in a few left the potential's cell as it was.", "A label such as Ba1 counts that element's sites, in the structure's order.", "Our list of phases has no other structure of this formula, so none was compared.", "The gap in r²SCAN+rVV10 is typically 20 to 30% too narrow, by our tests."], "values": {"formation_energy_eV_per_atom": -1.314, "energy_above_hull_meV_per_atom": 0, "cohesive_energy_eV_per_atom": 3.77, "band_gap_eV": 1.75, "gap_is_direct": true, "least_direct_gap_eV": 1.75, "density_g_per_cm3": 4.75, "volume_Å3_per_atom": 29.28, "magnetic_order": "none", "formation_energy_with_spin_orbit_eV_per_atom": -1.311, "band_gap_with_spin_orbit_eV": 1.65, "least_direct_gap_with_spin_orbit_eV": 1.65, "dimensions_of_bonding": 3, "is_polar": false, "nearest_neighbours_Å": {"Li–Se": 2.47, "Sb–Se": 2.57, "Ba–Se": 3.2}, "neighbours": {"Li": "4 Se at 2.47 to 2.64 Å [LiSe₄, with angles of 99 to 135°]", "Ba1 and Ba2": "8 Se at 3.20 to 3.49 Å", "Sb1 and Sb2": "3 Se at 2.57 to 2.59 Å [SbSe₃ trigonal pyramid]", "Se1 and Se2": "2 Li at 2.47 to 2.48 Å, 1 Sb at 2.57 to 2.59 Å and 2 Ba at 3.20 to 3.44 Å", "Se3 and Se4": "1 Sb at 2.58 to 2.59 Å, 1 Li at 2.62 to 2.64 Å and 3 Ba at 3.35 to 3.49 Å"}, "shortest_distances_of_other_pairs_Å": {"Li–Ba": 3.55, "Li–Sb": 3.59, "Ba–Sb": 3.91}, "lowest_mixture_of_other_formulas": [{"formula": "BaSb2Se4", "space_group": "P2_1/c", "share_of_atoms": 0.583, "formation_energy_eV_per_atom": -0.944, "structure_is_from": "the Materials Project"}, {"formula": "Li2Se", "space_group": "Fm-3m", "share_of_atoms": 0.25, "formation_energy_eV_per_atom": -1.42, "structure_is_from": "the Materials Project"}, {"formula": "BaSe", "space_group": "Fm-3m", "share_of_atoms": 0.167, "formation_energy_eV_per_atom": -2.395, "structure_is_from": "the Materials Project"}], "energy_above_that_mixture_meV_per_atom": -9}, "measured": ["Measured at an unlisted temperature: a = 12.117 Å, b = 12.644 Å and c = 9.102 Å (Abudurusuli et al., Chemical Communications, 2019; COD 7123276). The relaxed volume is 0.8% larger. In the measured cell, the relaxed fractional coordinates put every atom within 0.04 Å of its measured place.", "Measured: volume 29.05 Å³/atom (293 K, diffraction)."], "structure": {"cell": {"a": 12.152, "b": 12.715, "c": 9.096}, "sites": [["Li", "8i", 0.2327, 0.1842, 0.2448], ["Ba", "4g", 0.0068, 0.334, 0], ["Ba", "4h", 0.1713, 0.9808, 0.5], ["Sb", "4g", 0.2023, 0.9648, 0], ["Sb", "4h", 0.0019, 0.7157, 0.5], ["Se", "4g", 0.2357, 0.765, 0], ["Se", "4h", 0.2146, 0.7288, 0.5], ["Se", "8i", 0.0223, 0.1523, 0.2858], ["Se", "8i", 0.1607, 0.5051, 0.2096]], "relaxed_in": "r²SCAN+rVV10", "before_relaxation": {"source": "a measured one from the Crystallography Open Database", "space_group": "Pbam", "cell": {"a": 12.117, "b": 12.644, "c": 9.102}, "sites": [["Li", "8i", 0.2336, 0.1866, 0.2459], ["Ba", "4g", 0.0066, 0.3335, 0], ["Ba", "4h", 0.1721, 0.9808, 0.5], ["Sb", "4g", 0.203, 0.9652, 0], ["Sb", "4h", 0.002, 0.7154, 0.5], ["Se", "4g", 0.2357, 0.7657, 0], ["Se", "4h", 0.2135, 0.7281, 0.5], ["Se", "8i", 0.0218, 0.1529, 0.2876], ["Se", "8i", 0.1607, 0.5042, 0.2083]]}}, "notes_on_the_results": {"notes": ["Through its 4 Se, Li shares a face with 1 Ba, edges with 2 Ba, and corners with 2 Li (Li–Se–Li 128 to 140°), 3 Ba and 4 Sb. Through its 8 Se, Ba1 shares faces with 1 Ba and 1 Sb, edges with 4 Li and 1 Sb, and corners with 2 Li, 10 Ba and 3 Sb. Through its 8 Se, Ba2 shares faces with 2 Li, 1 Ba and 1 Sb, an edge with 1 Sb, and corners with 4 Li, 10 Ba and 3 Sb. Through its 3 Se, each Sb shares a face with 1 Ba, an edge with 1 Ba, and corners with 4 Li and 3 Ba.", "The formation energy is relative to bcc Li, bcc Ba, rhombohedral Sb and trigonal Se.", "The relaxed crystal is itself among the listed phases, and the Materials Project or the COD lists a sample in its space group.", "No moments survive from a start with parallel spins.", "The band gap is direct, at Γ. The valence bands are as high at a point near k = (0, 0, 0.22), to within 0.01 eV. Here k is in the reciprocal axes of the conventional cell."], "on_the_method": {"known_error": "On compounds with a large volume per atom in our tests, it missed measured formation enthalpies by 0.06 eV per atom and volumes by 1.7% on average. Its competing phases and elements may have used any of our builds. Put on one zero, their energies agreed within 0.13 meV per atom in nine of ten, but about one magnetic run in fifty ended in another state."}}, "run_times": {"relaxation_and_ground_state": ["The learned potential PET-MAD, first guess at the structure, which DFT may not use (48 atoms): 13 s on 4 vCPUs (AMD EPYC).", "r²SCAN+rVV10 single point, 3 runs (48 atoms): from 16 s (8 k-points) to 39 s (36 k-points) on 16 vCPUs (Intel Xeon), summing to 92 s.", "r²SCAN+rVV10 relaxation (48 atoms, 8 k-points, 6 steps): 50 s on 16 vCPUs (Intel Xeon).", "r²SCAN+rVV10 single point with band energies, 3 runs (48 atoms, 8 k-points): from 35 s (bands at 7 k-points) to 82 s (bands at 47 k-points) on 16 vCPUs (Intel Xeon), summing to 2.8 min.", "r²SCAN+rVV10+SOC single point with band energies (48 atoms, 8 k-points, bands at 13 k-points): 3.5 min on 16 vCPUs (Intel Xeon).", "Together these used 2.3 vCPU-hours."]}}